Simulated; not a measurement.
{"formula": "RbRhSe2", "space_group": "R-3m", "property": "band gap under pressure", "method": {"name": "r²SCAN, from cells of slightly less and more volume with the shape and atoms relaxed, at 0 K", "program": "dft", "known_error": "In our tests of r²SCAN on nine mostly stiff crystals without moments, the gap's dE/d ln V was on average 1.0 eV from the measured one and its dE/dP 7 meV per GPa, though a soft crystal's error per GPa can be many times that."}, "caution": "Some of these results are doubtful; see the notes after them.", "values": {"gap_slope_with_pressure_meV_per_GPa": 14.9, "gap_slope_with_log_volume_eV": -0.85, "least_direct_gap_slope_with_log_volume_eV": -0.6, "hydrostatic_bulk_modulus_GPa": 57.0}, "structure": {"cell": {"a": 3.879, "c": 22.185}, "sites": [["Rb", "3a", 0, 0, 0], ["Rh", "3b", 0, 0, 0.5], ["Se", "6c", 0, 0, 0.2207]], "relaxed_in": "r²SCAN", "starting_structure": "a calculated one, made by putting other elements into a structure from the Materials Project or the Crystallography Open Database and relaxing it with the learned potential PET-OMat"}, "ground_state": {"method": "r²SCAN", "program": "dft", "energy_above_hull_meV_per_atom": 0, "band_gap_eV": 1.04, "magnetic_order": "none"}, "notes_on_the_results": {"notes": ["With 2% less and more volume (steps of 0.02 in ln V), and the shape and atoms relaxed, the pressure changes by +1.20 and −1.08 GPa, which is a bulk modulus of 57.0 GPa. Each 1% of volume changes a by 0.25% and c by 0.51%.", "The r²SCAN gap changes by +17 meV when squeezed and by −17 meV when stretched, so dE/d ln V is −0.85 eV and dE/dP is 14.9 meV per GPa.", "The least direct gap changes by +12 meV when squeezed and by −12 meV when stretched, so its dE/d ln V is −0.60 eV and its dE/dP is 10.5 meV per GPa.", "A slope of under 1 eV in the volume is within the method's error, so even its sign is unsure.", "The remaining notes are on the crystal's structure and ground state.", "At its size, the gap in r²SCAN is typically 20 to 40% too narrow, by our tests, and can be under half the real one."]}, "run_times": {"this_property": ["r²SCAN relaxation in a fixed cell, 5 runs (4 atoms, 400 k-points): from 7 s to 14 s (both of those: 2 steps) on 4 vCPUs (Intel Xeon), summing to 50 s.", "r²SCAN single point with band energies, 3 runs (4 atoms, bands at 51 k-points): from 6 s to 8 s (both of those: 100 k-points) on 4 vCPUs (Intel Xeon), summing to 22 s.", "Together these used 4.8 vCPU-minutes."]}}